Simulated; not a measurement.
{"formula": "SrBiO3", "space_group": "C2/m", "property": "effective masses", "method": {"name": "r²SCAN without spin–orbit coupling or phonons, as the bare bands' conductivity masses, averaged over each edge's carriers at 300 K", "program": "The DFT code and BoltzTraP2 26.3.1", "known_error": "In our tests against HSE06 with spin–orbit coupling, r²SCAN's mean masses were 8% off for the electrons of 12 semiconductors and 13% off for the holes of nine, which were mostly too light."}, "notes": ["A carrier's mass is the harmonic mean over directions.", "The distance to the next band is the least at one k-point, among the states within 0.1 eV of the edge.", "Spin–orbit coupling on its heavy atoms can change the masses markedly.", "Coordinates of k are in the reciprocal axes of the conventional cell."], "values": {"electron_mass_mₑ": 0.35, "electron_masses_by_direction_mₑ": {"normal to the ab plane": 0.2, "along b": 0.49, "along a": 0.58}, "electron_density_of_states_mass_mₑ": 0.38, "effective_density_of_conduction_states_at_300_K_per_cm3": 6e+18, "conduction_bottom_at": "zone-boundary point k = (0, 0, 0.5)", "distance_to_the_next_conduction_band_eV": 3.9, "hole_mass_mₑ": 0.89, "hole_masses_by_direction_mₑ": {"along b": 0.57, "at 5° from c": 0.68, "at 5° from the normal to the bc plane": 6.2}, "hole_density_of_states_mass_mₑ": 2.5, "effective_density_of_valence_states_at_300_K_per_cm3": 9.8e+19, "valence_top_at": "near k = (0.01, 0.47, 0.48)", "distance_to_the_next_valence_band_eV": 1.52}, "structure": {"cell": {"a": 10.366, "b": 6.044, "c": 6.062, "beta": 124.71}, "sites": [["Sr", "4i", 0.2475, 0, 0.7265], ["Bi", "2a", 0, 0, 0], ["Bi", "2d", 0, 0.5, 0.5], ["O", "4i", 0.264, 0, 0.1539], ["O", "8j", 0.0637, 0.2569, 0.3272]], "relaxed_in": "r²SCAN", "starting_structure": "a calculated one from the Alexandria database"}, "ground_state": {"method": "r²SCAN", "program": "dft", "energy_above_hull_meV_per_atom": 19, "magnetic_order": "none"}, "notes_on_the_results": {"notes": ["The remaining notes are on the crystal's structure and ground state.", "The crystal lies 19 meV per atom above another structure of this formula, a measured one (COD 1008815) in space group P2_1/c.", "At its size, the gap in r²SCAN is typically 20 to 40% too narrow, by our tests, and can be under half the real one."]}, "run_times": {"this_property": ["r²SCAN single point with band energies, 5 runs (10 atoms, 144 k-points): from 7 s (bands at 320 k-points) to 13 s (bands at 289 k-points) on 16 vCPUs, summing to 48 s.", "r²SCAN single point with band energies (10 atoms, 144 k-points, bands at 1 k-point): 10 s on 4 vCPUs (AMD EPYC).", "BoltzTraP2, band interpolation and Boltzmann transport (10 atoms, 2 bands, 609 irreducible k-points): 6 s on 4 vCPUs (AMD EPYC).", "Together these used 14 vCPU-minutes."]}}